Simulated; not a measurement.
{"formula": "C2H8Br3CdN", "space_group": "P2_1/c", "property": "point defect", "of": {"defect": "H vacancy", "site_is_one_of": [["H", "4e", 0.1164, 0.0752, 0.0975], ["H", "4e", 0.1714, 0.1547, 0.4078], ["H", "4e", 0.1049, 0.0304, 0.4272], ["H", "4e", 0.2382, 0.5156, 0.6679], ["H", "4e", 0.3054, 0.057, 0.4806], ["H", "4e", 0.3198, 0.1962, 0.1414], ["H", "4e", 0.3517, 0.1016, 0.9713], ["H", "4e", 0.4506, 0.0974, 0.2131]]}, "method": {"name": "r²SCAN+rVV10 supercell at one k-point, searched from several starting structures in PBEsol, corrected for its size, and set against HSE06's band edges", "program": "VASP 6.6.1, with our DFT code for the band edges and the permittivity, and pydefect 0.10.1 for the correction"}, "notes": ["Only the nearest neighbours are listed, so longer bonds may be left out.", "The remaining notes are on the crystal's structure and ground state.", "The gap in r²SCAN+rVV10 is typically 20 to 30% too narrow, by our tests."], "caution": "Some of these results are doubtful; see the notes after them.", "structure": {"cell": {"a": 8.781, "b": 13.456, "c": 6.969, "beta": 97.89}, "sites": [["N", "4e", 0.2169, 0.0587, 0.1856], ["H", "4e", 0.1164, 0.0752, 0.0975], ["H", "4e", 0.1714, 0.1547, 0.4078], ["H", "4e", 0.1049, 0.0304, 0.4272], ["H", "4e", 0.2382, 0.5156, 0.6679], ["H", "4e", 0.3054, 0.057, 0.4806], ["H", "4e", 0.3198, 0.1962, 0.1414], ["H", "4e", 0.3517, 0.1016, 0.9713], ["H", "4e", 0.4506, 0.0974, 0.2131], ["Cd", "4e", 0.2127, 0.7442, 0.0268], ["C", "4e", 0.1983, 0.0766, 0.3912], ["C", "4e", 0.3442, 0.1178, 0.1226], ["Br", "4e", 0.0092, 0.1679, 0.7749], ["Br", "4e", 0.2104, 0.5919, 0.288], ["Br", "4e", 0.4192, 0.657, 0.8137]], "relaxed_in": "r²SCAN+rVV10", "starting_structure": "a calculated one from the Materials Project"}, "values": {"stable_charges": null, "transition_levels": null, "formation_energy_with_fermi_level_at_valence_band_top_eV": null, "formation_energy_with_fermi_level_in_mid_gap_eV": null}, "ground_state": {"method": "r²SCAN+rVV10", "program": "our DFT code", "energy_above_hull_meV_per_atom": 58, "magnetic_order": "none"}, "notes_on_the_results": {"notes": ["Charges from +3 to −1 were calculated, in a supercell of 120 atoms whose images lie 10.4 Å apart. There, at one mean-value k-point, away from Γ, VASP relaxed eleven defect structures with PBEsol, and then, with r²SCAN+rVV10, the best at each charge that the defect held. A relaxation stops, often at its first step in the second functional, once it is predicted to gain under 4 meV more in the first or 8 meV in the second, and that gain is counted. One that runs out of steps may have up to 50 meV left. The size correction (after Kumagai and Oba) uses a static permittivity of 4.8 to 6.8 by axis. Of the eight sites that H has, only three were calculated.", "The band edges are HSE06's, by our DFT code, 4.7 eV apart. Aligned by the mean electrostatic potential, HSE06's valence-band top lies 0.41 eV below r²SCAN+rVV10's, and its conduction-band bottom 0.27 eV above r²SCAN+rVV10's, whose gap is 4.00 eV with the supercell's settings. Unless it is said below, a deep level stays put while those edges move, so its depth changes by that edge's shift.", "The defect's levels aren't settled, since at a charge of +3 the whole cell rearranged. Started from the same rearrangement, the perfect supercell gains nothing that matters in PBEsol, so the rearrangement is the defect's own, and reaches too far for this cell.", "The study goes on without counting those runs of the defect, so none of the numbers below is settled. That leaves no calculated state at a charge of +3, though one there may be stable. It may lie far lower, so any formation energy below may be far too high, and any charge beyond those that were calculated is a guess. As the Fermi level rises through the gap, the defect's charge goes from +1 to 0, then −1. (+1/0) lies 1.90 eV above the valence-band top and 2.78 eV below the conduction-band bottom. (0/−1) lies 4.03 eV above the valence-band top and 0.65 eV below the conduction-band bottom.", "At a charge of +1, one H atom nearby moves 1.2 Å, to lie between two empty sites, and then has 1 N at 1.04 Å, while 5 other H atoms move 0.7 to 1.0 Å, and one Br and one C have formed a bond of 1.95 Å. At a charge of 0, with one unpaired electron and 80% of the atoms' spin on one C, one H atom nearby moves 1.1 Å, to lie between two empty sites, and then has 1 C at 1.08 Å. At a charge of −1, its nearest C (at first 1.09 Å away) moves about 0.15 Å inwards.", "Formation energy, not settled: 2.08 eV with the Fermi level in mid-gap (0.18 eV at the valence-band top and 1.43 eV at the conduction-band bottom), with a chemical potential, counted from the element at 0 K, of −0.32 eV for H, in equilibrium with elemental C and solid CH₄ from the Materials Project. By these energies the crystal can't form from Br₂, H₂ and N₂ at 1000 K and 1 bar (−1.08 eV for Br, −0.71 eV for H and −1.03 eV for N), so, of the growths that its competing phases allow, the one that needs the least of those gases is taken, whether or not it is the best. These energies put the crystal 58 meV per atom above its competing phases of other formulas, so it is taken as level with them, which narrows the chemical potentials' range or fixes them.", "At a charge of +1 the defect can capture an electron from the conduction-band bottom, which frees 2.78 eV. Its luminescence isn't settled, since its levels aren't, so these numbers are only for information. The atoms then move, by 12.0 amu^½ Å in mass-weighted distance, and give 2.38 eV to phonons, so the emission peaks at 0.39 eV. Of that relaxation, 0.20 eV is the correction for the cell's size, mostly for the ions' polarisation beyond it. The motion and its forces are only those within the cell. By the forces that set off that motion, the phonons' mean energy is 21 meV, and so the Huang–Rhys factor is 112. That makes the band 0.53 eV wide at half its height in the cold, and 0.85 eV at 300 K. The two states' parabolas cross 0.02 eV up, which is the classical barrier to capture without light. Any error in HSE06's gap passes into these energies.", "At a charge of +3 at least one starting structure didn't settle, or rearranged the whole cell, and is left out. It didn't settle on every site, so a lower one may have been missed."], "on_the_method": {"known_error": "This sort of defect wasn't checked systematically, but donors' levels deeper than 0.1 eV were 0.4 eV from measured ones on average, and anion vacancies' 0.6 eV; formation energies were 0.5 eV off for Schottky and Frenkel pairs, nearly all in halides, and a like calculation of neutral oxygen vacancies was 0.8 eV off."}}, "run_times": {"this_property": ["Our DFT code, r²SCAN single point, 2 runs (60 atoms): 9 s (12 k-points) and 24 s (60 k-points) on 16 vCPUs (AMD EPYC).", "Our DFT code, r²SCAN single point with band energies, 3 runs (60 atoms): from 10 s (12 k-points, bands at 7 k-points) to 36 s (12 k-points, bands at 72 k-points) on 16 vCPUs (AMD EPYC), summing to 56 s.", "Our DFT code, HSE06 single point (60 atoms, 8 k-points): 2.2 min on 32 vCPUs (Intel Xeon).", "Our DFT code, r²SCAN DFPT Γ-point phonons, permittivity and Born charges with their ground state (60 atoms, 12 k-points, further k-points of its own for the field's response): 2.8 min on 16 vCPUs (AMD EPYC).", "pydefect, finite-size charge corrections, 9 runs: 2 to 4 s each on 4 vCPUs, summing to 21 s.", "Its runs, timed or not, include those on the perfect crystal, and any on an element, but not those behind its hull of competing phases."]}}